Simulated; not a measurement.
{"formula": "NaNd4N2I7", "space_group": "Pna2_1", "property": "effective masses", "method": {"name": "r²SCAN+rVV10 without spin–orbit coupling or phonons, as the bare bands' conductivity masses, averaged over each edge's carriers at 300 K", "program": "Our DFT code and BoltzTraP2 26.3.1"}, "notes": ["A carrier's mass is the harmonic mean over directions.", "The distance to the next band is the least at one k-point, among the states within 0.1 eV of the edge.", "Spin–orbit coupling on its heavy atoms can change the masses markedly.", "Real 4f levels, which are left out, can lie within the gap, and then take the place of a band edge.", "Coordinates of k are in the reciprocal axes of the conventional cell.", "The remaining notes are on the crystal's structure and ground state.", "Nd is calculated as trivalent, with its 4f electrons held in the core, so their moment and levels are left out. Its PAW file is pslibrary's, regenerated with an added f projector that was set by agreement with VASP.", "The gap in r²SCAN+rVV10 is usually too narrow, but the 4f levels that are left out, above all Pr's and Tb's, can really lie inside a wide gap, and make the real one narrower still.", "With spin–orbit coupling a gap in r²SCAN+rVV10 is usually too narrow, so it needn't be nearer the real one than the gap without.", "The ground state's values with spin–orbit coupling are our DFT code's without it, plus the changes that VASP finds in r²SCAN, since our DFT code can't add it with our PAW files that hold 4f electrons in the core."], "caution": "Some of these results are doubtful; see the notes after them.", "values": {"electron_mass_mₑ": 7.4, "electron_masses_by_direction_mₑ": {"along c": 4.4, "along b": 6.4, "along a": 40}, "electron_density_of_states_mass_mₑ": 8.6, "effective_density_of_conduction_states_at_300_K_per_cm3": 6.3e+20, "conduction_bottom_at": "near k = (0, 0.33, 0)", "distance_to_the_next_conduction_band_eV": 0.0, "hole_mass_mₑ": 0.91, "hole_masses_by_direction_mₑ": {"along c": 0.42, "along b": 1.6, "along a": 3.5}, "hole_density_of_states_mass_mₑ": 1.2, "effective_density_of_valence_states_at_300_K_per_cm3": 3.2e+19, "valence_top_at": "Γ", "distance_to_the_next_valence_band_eV": 0.0}, "structure": {"cell": {"a": 13.99, "b": 10.817, "c": 12.041}, "sites": [["Na", "4a", 0.0985, 0.0534, 0], ["Nd", "4a", 0.0851, 0.3724, 0.3316], ["Nd", "4a", 0.0867, 0.623, 0.5666], ["Nd", "4a", 0.0905, 0.395, 0.8122], ["Nd", "4a", 0.102, 0.5925, 0.0758], ["N", "4a", 0.0031, 0.4869, 0.1968], ["N", "4a", 0.0038, 0.498, 0.9464], ["I", "4a", 0.0149, 0.8546, 0.7071], ["I", "4a", 0.0281, 0.1789, 0.537], ["I", "4a", 0.0518, 0.8218, 0.3591], ["I", "4a", 0.2086, 0.3145, 0.049], ["I", "4a", 0.2283, 0.6396, 0.8447], ["I", "4a", 0.2375, 0.4006, 0.5899], ["I", "4a", 0.2537, 0.5697, 0.2898]], "relaxed_in": "r²SCAN+rVV10", "starting_structure": "a calculated one from the Materials Project"}, "ground_state": {"method": "r²SCAN+rVV10", "program": "our DFT code", "energy_above_hull_meV_per_atom": 0, "magnetic_order_without_4f_moments": "none"}, "notes_on_the_results": {"notes": ["The remaining notes are on the crystal's structure and ground state.", "The ground state's band edges weren't searched for again with spin–orbit coupling, so its gap with that may be too wide."], "on_the_method": {"known_error": "We have no test on bands as narrow as its electrons', whose masses depend strongly on the functional, and whose real carriers often hop as small polarons."}}, "run_times": {"this_property": ["Our DFT code, r²SCAN+rVV10 single point with band energies, 7 runs (56 atoms, 8 k-points): from 30 s (bands at 1 k-point) to 55 min (bands at 320 k-points) on 16 vCPUs (Intel Xeon), summing to 2.2 h.", "BoltzTraP2, band interpolation and Boltzmann transport (56 atoms, 18 bands, 312 irreducible k-points): 9 s on 4 vCPUs (AMD EPYC).", "Together these used 36 vCPU-hours."]}}